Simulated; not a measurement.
{"material": "amorphous In₂Ga₂ZnO₇", "nominal_atomic_percent": {"Ga": 16.67, "In": 16.67, "O": 58.33, "Zn": 8.33}, "how_its_cells_were_made": "The learned potential PET-MAD-S 1.6 cooled 6 melts of about 102 atoms (starting temperature 3100 to 3500 K) at 69 to 77 K/ps, with its pressure corrected to DFT's, to 45% of their starting temperature, and then to 300 K in a few ps. VASP, in r²SCAN+rVV10 without spin, then relaxed each glass's atoms and volume at 0 K. Springs kept the hot anions from pairing. So fast a quench leaves more disorder than a real glass has, and the composition may really crystallise or unmix.", "cell": "Number 5 of 6. One cell's values scatter about the glass's.", "atoms_in_the_cell": {"Ga": 17, "In": 17, "O": 59, "Zn": 8}, "structure": {"method": "A learned potential's quench, last relaxed in r²SCAN+rVV10 by our DFT code.", "cubic_cell_side_angstrom": 10.819, "positions_angstrom": {"Ga": [[2.3, 2.78, 3.86], [3.71, 2.25, 0.69], [2.79, 10.8, 2.17], [1.85, 8.36, 3.15], [7.02, 1.58, 10.77], [4.81, 2.83, 5.91], [8.16, 4.29, 0.68], [3.96, 7.39, 9.51], [1.39, 8.82, 10.55], [9.69, 1.59, 1.5], [2.47, 1.17, 6.9], [10.75, 7.06, 4.99], [4.79, 5.13, 7.44], [5.49, 7.57, 5.25], [10.65, 9.7, 6.76], [5.47, 5.03, 10.71], [7.85, 0.76, 7.71]], "In": [[9.32, 9.53, 9.83], [9.74, 6.42, 8.81], [2.77, 5.77, 4.71], [5.29, 10.8, 4.6], [4.75, 10.66, 9.66], [10.44, 6.7, 1.38], [1.61, 6.75, 7.72], [10.46, 2.33, 6.54], [1.45, 1.23, 9.83], [10.36, 4.12, 3.53], [7.89, 4.74, 5.58], [8.05, 9.33, 5.67], [4.62, 8.08, 2.01], [7.64, 4.0, 8.52], [7.76, 9.84, 2.08], [7.72, 6.38, 2.98], [5.46, 3.45, 3.01]], "O": [[9.18, 3.12, 5.04], [5.31, 1.22, 0.51], [6.95, 9.66, 3.94], [3.24, 0.72, 8.58], [4.06, 1.15, 5.88], [7.03, 7.59, 6.29], [8.42, 0.12, 0.34], [2.02, 7.93, 5.01], [9.13, 4.76, 10.03], [2.91, 0.41, 0.38], [10.75, 7.96, 7.69], [9.98, 0.46, 5.72], [9.96, 8.71, 5.29], [7.15, 0.38, 6.07], [0.42, 10.29, 10.06], [8.75, 2.34, 7.85], [3.93, 3.75, 4.47], [6.12, 1.92, 4.2], [5.2, 8.66, 9.04], [6.66, 0.74, 9.1], [5.96, 5.66, 8.87], [9.28, 5.95, 4.49], [5.88, 7.21, 3.5], [1.16, 2.22, 7.92], [6.6, 3.47, 10.23], [4.48, 6.18, 5.91], [4.48, 4.01, 1.24], [1.6, 4.45, 3.49], [3.73, 3.61, 7.26], [3.22, 1.85, 2.54], [10.6, 2.2, 10.81], [1.5, 2.01, 5.31], [6.23, 3.87, 6.68], [9.27, 5.03, 1.99], [3.41, 5.98, 8.42], [4.13, 9.89, 3.04], [0.36, 7.29, 3.17], [6.13, 9.0, 0.91], [10.59, 7.81, 10.48], [1.08, 5.39, 0.78], [6.89, 5.69, 0.93], [8.03, 2.55, 1.3], [0.98, 5.78, 5.92], [9.01, 0.5, 2.95], [0.11, 2.23, 2.82], [4.31, 6.53, 0.29], [8.12, 7.78, 9.41], [9.01, 10.08, 7.83], [8.58, 7.87, 1.76], [2.54, 3.07, 10.32], [3.18, 6.78, 2.89], [6.96, 4.61, 3.74], [4.74, 9.14, 5.8], [1.36, 10.22, 3.18], [2.4, 8.26, 9.16], [2.38, 8.68, 1.28], [0.7, 5.12, 8.74], [1.57, 10.31, 6.77], [8.6, 5.4, 7.38]], "Zn": [[2.81, 5.49, 1.44], [6.64, 7.61, 8.18], [2.91, 9.24, 6.05], [2.27, 3.89, 8.52], [0.32, 4.04, 10.48], [8.08, 1.44, 4.49], [7.2, 7.55, 0.24], [0.07, 0.55, 4.0]]}}, "density": {"method": "The volume that VASP's r²SCAN+rVV10 gave after the learned potential's quench.", "known_error": "It was 4% from the measured density (root mean square) in 45 oxide glasses and dense films.", "g_per_cm3": 6.04}, "thermal_conductivity": {"method": "Calculated by the harmonic theory of Allen and Feldman, in r²SCAN+rVV10 without spin, by our plane-wave PAW DFT code. That relaxed the cell's atoms again at its volume, to 0.003 eV/Å, and found its force constants by perturbation theory, at 500 eV and Γ. They were interpolated to 4×4×4 wavevectors, with the long-ranged forces of the Born charges. A mode's diffusivity sums its couplings to the others by the heat flux, and we gave that sum's delta function a Gaussian's standard deviation of 0.99 meV, which is four spacings of the lower half of the modes. The modes have Bose–Einstein statistics, and the structure is frozen at every temperature. Anharmonicity, the long free paths of sound waves, any electrons' heat and a film's interfaces are left out.", "known_error": "It usually reads low, and it failed its check on films. For about 55 bulk oxide glasses at room temperature, it gave a median 0.8 of the measured value, and 0.65 to 1.1 for eight in ten. About a quarter of those were measured as diffusivities, which we multiplied by our own heat capacities. For 19 oxide and nitride films the median was 0.8 too, but that range was 0.5 to 1.6, and it predicted the changes between one laboratory's films no better than assuming none. In–Zn and In–Ga–Zn oxides read 0.45 to 0.75, and no oxide of Hf or Zr could be checked. Other temperatures are nearly unchecked, and the cold values can be much lower still, as Si₃N₄'s was at 100 K.", "at_300_k_w_per_m_k": 0.795, "along_x_y_and_z_at_300_k_w_per_m_k": [0.8, 0.796, 0.788], "by_temperature_w_per_m_k": {"100 K": 0.461, "150 K": 0.596, "200 K": 0.688, "250 K": 0.751, "300 K": 0.795, "400 K": 0.848, "500 K": 0.877, "600 K": 0.895}}, "dielectric_response": {"method": "Perturbation theory in r²SCAN+rVV10 by our DFT code, on a shifted 2×2×2 mesh, with the ions' part from the harmonic modes at Γ. One soft mode can dominate that part in a cell.", "known_error": "These weren't themselves checked against measurements. In 356 oxide cells both constants were a median 2% above those of a method in VASP, whose static constant erred by about 25% against measured oxides. That one was 1.6 to 1.8 times too high for five of nine films with much La or Zr, and only 0.4 to 0.6 of the four highest measured constants, those of Nb₂O₅, SrTa₂O₆, LaLuO₃ and a bismuth borate.", "electronic_dielectric_constant": 4.13, "static_dielectric_constant": 16.7, "mean_born_charges_e": {"Ga": 2.98, "In": 3.22, "O": -2.08, "Zn": 2.17}}, "run_times": ["r²SCAN+rVV10 relaxation, perturbation theory with a field and Allen–Feldman sums in our DFT code (101 atoms): 805 s on 16 vCPUs (AMD EPYC)."]}